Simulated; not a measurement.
{"formula": "UO2(IO3)2", "space_group": "P2_1/c", "property": "relaxed structure and formation energy", "method": {"name": "r²SCAN", "program": "dft", "known_error": "On compounds of Pa to Cm in our tests, with or without rVV10, it missed over 50 measured formation enthalpies by 0.07 to 0.08 eV per atom and 147 volumes by 2.2% on average."}, "notes": ["The values with spin–orbit coupling rest on a further run, with no atom moved. All the others leave it out. With Pa to Cm we haven't tested the coupling's effect on the formation energy against measurement, and it can differ much between functionals and between programs.", "The hull is built from a list of measured and predicted phases of these elements, in the same method. Most of those were relaxed by a learned potential and then loosely by DFT, which in a few left the potential's cell as it was.", "In our tests the cohesive energies of Th to Cm missed by up to 1 eV per atom.", "A label such as O1 counts that element's sites, in the structure's order.", "The formation energy is relative to α-U, solid I₂ and O₂ molecules.", "Our list of phases has no other structure of this formula, so none was compared.", "Uranium has no stable isotope, so this crystal is radioactive.", "Where empty 5f levels set the gap, that in r²SCAN can be far narrower than a hybrid functional's, and we haven't tested it against measurement.", "With spin–orbit coupling a gap in r²SCAN is usually too narrow, so it needn't be nearer the real one than the gap without."], "values": {"formation_energy_eV_per_atom": -1.374, "energy_above_hull_meV_per_atom": 0, "cohesive_energy_eV_per_atom": 4.16, "band_gap_eV": 2.61, "gap_is_direct": true, "least_direct_gap_eV": 2.61, "density_g_per_cm3": 5.75, "volume_Å3_per_atom": 16.26, "magnetic_order": "none", "formation_energy_with_spin_orbit_eV_per_atom": -1.371, "band_gap_with_spin_orbit_eV": 2.28, "least_direct_gap_with_spin_orbit_eV": 2.28, "dimensions_of_bonding": 3, "is_polar": false, "nearest_neighbours_Å": {"I–O": 1.79, "U–O": 1.79}, "neighbours": {"U": "8 O (2 at 1.79 and 6 at 2.41 to 2.50 Å, the nearest two 180° apart) [distorted UO₈ hexagonal bipyramid]", "I": "5 O (3 at 1.79 to 1.87 and 2 at 2.48 to 2.55 Å) [IO₃ trigonal pyramid]", "O1": "1 I at 1.84 Å and 1 U at 2.50 Å", "O2": "1 U at 1.79 Å", "O3": "1 I at 1.87 Å and 2 U at 2.41 and 2.47 Å", "O4": "2 I at 1.79 and 2.48 Å (146° apart)"}, "lowest_mixture_of_other_formulas": [{"formula": "I2O5", "space_group": "P2_1/c", "share_of_atoms": 0.636, "formation_energy_eV_per_atom": -0.221, "structure_is_from": "the Materials Project"}, {"formula": "UO3", "space_group": "I4/mmm", "share_of_atoms": 0.364, "formation_energy_eV_per_atom": -3.24, "structure_is_from": "our own calculations"}], "energy_above_that_mixture_meV_per_atom": -55}, "measured": ["Measured at an unlisted temperature: a = 4.245 Å, b = 16.636 Å, c = 5.692 Å and β = 117.75° (Bean et al., Chemistry of Materials 13, 1266, 2001; COD 4002306). The relaxed volume is 0.6% larger. In the measured cell, the relaxed fractional coordinates put every atom within 0.05 Å of its measured place.", "Measured on UO2(IO3)2 (orthorhombic): density 5.2 g/cm³.", "Measured on UO2(IO3)2 (phase not stated): density 5.2 g/cm³ (288 to 298 K).", "Measured on UO2(IO3)2 (phase not stated): formation enthalpy -1.3768 eV/atom (298.15 K).", "Measured on UO2(IO3)2 (phase not stated): formation enthalpy -1461.3 kJ/mol (298.15 K).", "Measured: volume 16.17 Å³/atom (diffraction)."], "structure": {"cell": {"a": 4.247, "b": 16.581, "c": 5.731, "beta": 117.58}, "sites": [["U", "2a", 0, 0, 0], ["I", "4e", 0.4011, 0.162, 0.7202], ["O", "4e", 0.1635, 0.6306, 0.7439], ["O", "4e", 0.1816, 0.0554, 0.3013], ["O", "4e", 0.4214, 0.0642, 0.8883], ["O", "4e", 0.4443, 0.7261, 0.4964]], "relaxed_in": "r²SCAN", "before_relaxation": {"source": "a measured one from the Crystallography Open Database", "space_group": "P2_1/c", "cell": {"a": 4.245, "b": 16.636, "c": 5.692, "beta": 117.75}, "sites": [["U", "2a", 0, 0, 0], ["I", "4e", 0.4088, 0.1615, 0.729], ["O", "4e", 0.1613, 0.631, 0.7415], ["O", "4e", 0.1849, 0.0552, 0.3033], ["O", "4e", 0.4231, 0.0634, 0.8901], ["O", "4e", 0.4412, 0.7257, 0.4873]]}}, "notes_on_the_results": {"notes": ["DFT reaches this structure both by itself and after a learned potential has taken the relaxation's first steps. No distortion of lower symmetry was looked for, except any that an order of spins or orbitals brings, so the crystal may be unstable against one.", "Through its 8 O, U shares edges with 2 U and 4 I. Through its 5 O, I shares edges with 2 U, and corners with 4 I (I–O–I 146 to 150°).", "The relaxed crystal is itself among the listed phases, one from the Materials Project, and the Materials Project or the COD lists a sample in its space group.", "No moments survive from a start with parallel spins.", "The band gap is direct, at Γ. The conduction bands are as low at the zone-boundary point k = (0, 0.5, 0.5), to within 0.01 eV. Here k is in the reciprocal axes of the conventional cell."]}, "run_times": {"relaxation_and_ground_state": ["The learned potential PET-OMat, first guess at the structure, which DFT may not use (22 atoms): 10 s on 4 vCPUs (AMD EPYC).", "r²SCAN single point, 3 runs (22 atoms): from 15 s (20 k-points) to 66 s (24 k-points, spin-polarised) on 4 vCPUs (AMD EPYC), summing to 2.5 min.", "r²SCAN single point (22 atoms, 120 k-points): 19 s on 16 vCPUs (AMD EPYC).", "r²SCAN relaxation, 2 runs (22 atoms): 32 s (20 k-points, 6 steps) and 58 s (24 k-points, 10 steps) on 16 vCPUs (AMD EPYC).", "r²SCAN single point with band energies, 2 runs (22 atoms, 24 k-points): 16 s (bands at 31 k-points) and 19 s (bands at 80 k-points) on 16 vCPUs (AMD EPYC).", "r²SCAN+SOC single point with band energies, 2 runs (22 atoms, 20 k-points): 82 s (bands at 14 k-points) and 19 min (with a search for the band edges over many further k-points) on 16 vCPUs (AMD EPYC).", "Together these used 6.3 vCPU-hours."]}}